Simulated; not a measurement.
{"formula": "Li3SbO4", "space_group": "P2/c", "property": "point defect", "of": {"defect": "O vacancy", "site": ["O", "4g", 0.255, 0.1386, 0.0227]}, "method": {"name": "r²SCAN supercell at one k-point, searched from several starting structures in PBEsol, corrected for its size, and set against HSE06's band edges", "program": "VASP 6.6.1, with our DFT code for the band edges and the permittivity, and pydefect 0.10.1 for the correction", "known_error": "Seven anion vacancies' levels were 0.6 eV from measured ones on average; formation energies were 0.5 eV off for Schottky and Frenkel pairs, nearly all in halides, and a like calculation of neutral oxygen vacancies was 0.8 eV off."}, "notes": ["The remaining notes are on the crystal's structure and ground state.", "The gap in r²SCAN is typically 20 to 30% too narrow, by our tests."], "caution": "Some of these results are doubtful; see the notes after them.", "structure": {"cell": {"a": 5.113, "b": 6.079, "c": 5.113, "beta": 108.54}, "sites": [["Li", "2e", 0, 0.0709, 0.25], ["Li", "2e", 0, 0.6469, 0.25], ["Li", "2f", 0.5, 0.8891, 0.25], ["Sb", "2f", 0.5, 0.3555, 0.25], ["O", "4g", 0.255, 0.1386, 0.0227], ["O", "4g", 0.2762, 0.3977, 0.5061]], "relaxed_in": "r²SCAN", "starting_structure": "a measured one from the Crystallography Open Database"}, "values": {"host_band_gap_eV": 5.15, "stable_charges": [2, 1, 0], "further_charges_may_be_stable": true, "transition_levels": [{"charges": "+2/+1", "above_valence_band_eV": 2.31, "below_conduction_band_eV": 2.84}, {"charges": "+1/0", "above_valence_band_eV": 2.42, "below_conduction_band_eV": 2.73}], "formation_energy_with_fermi_level_at_valence_band_top_eV": {"+2": -3.78, "+1": -1.48, "0": 0.94}, "formation_energy_with_fermi_level_in_mid_gap_eV": 0.94, "growth_for_these_energies": {"favours_the_defect": "most", "chemical_potentials_from_elements_at_0_K_eV": {"O": -2.73}, "in_equilibrium_with": ["elemental Sb", "solid Li₅SbO₅ from the Materials Project"]}, "opposite_growth": {"chemical_potentials_from_elements_at_0_K_eV": {"O": -1.1}, "in_equilibrium_with": ["O₂ gas at 1000 K and 1 bar"], "adds_to_formation_energy_eV": 1.63}, "unpaired_electrons": {"+2": 0, "+1": 1, "0": 0}, "capture_of_a_carrier": {"charge_before": 1, "captures": "electron", "zero_phonon_line_eV": 2.73, "relaxation_energy_eV": 1.37, "mean_phonon_energy_meV": 61, "huang_rhys_factor": 22.6, "classical_barrier_to_nonradiative_capture_eV": 0.34, "emission_peak_if_radiative_eV": 1.36, "emission_width_at_300_K_eV": 0.75}}, "ground_state": {"method": "r²SCAN", "program": "our DFT code", "energy_above_hull_meV_per_atom": 0, "magnetic_order": "none"}, "notes_on_the_results": {"notes": ["Charges from +2 to 0 were calculated, in a supercell of 96 atoms whose images lie 9.9 Å apart. There, at one mean-value k-point, away from Γ, VASP relaxed seven defect structures with PBEsol, and then, with r²SCAN, the best at each charge that the defect held. A relaxation stops, often at its first step in the second functional, once it is predicted to gain under 4 meV more in the first or 8 meV in the second, and that gain is counted. One that runs out of steps may have up to 50 meV left. The size correction (after Kumagai and Oba) uses a static permittivity of 11.6 to 14.1 by axis. Of two sites it is on the one that is lowest at a charge of +2, by 0.38 eV in PBEsol. Its other charges were started only there, and on another site its levels may differ.", "Aligned by the mean electrostatic potential, HSE06's valence-band top lies 0.82 eV below r²SCAN's, and its conduction-band bottom 0.29 eV above r²SCAN's, whose gap is 4.03 eV with the supercell's settings. These values leave out spin–orbit coupling, which hardly changes the ground state's gap. Unless it is said below, a deep level stays put while those edges move, so its depth changes by that edge's shift.", "At a charge of +2, its nearest Sb (at first 1.93 Å away) moves about 0.3 Å outwards, and its 5 nearest Li (at first 2.03 to 2.16 Å away) move by 0.2 to 0.5 Å outwards. At a charge of +1, with one unpaired electron and 88% of the atoms' spin on one Sb and four O, its nearest Sb (at first 1.93 Å away) moves about 0.05 Å inwards, and its 5 nearest Li (at first 2.03 to 2.16 Å away) move about 0.3 Å outwards. At a charge of 0, its nearest Sb (at first 1.93 Å away) moves about 0.25 Å inwards, and its 5 nearest Li (at first 2.03 to 2.16 Å away) move about 0.25 Å outwards.", "At a charge of +1 the defect can capture an electron from the conduction-band bottom, which frees 2.73 eV. The atoms then move, by 2.8 amu^½ Å in mass-weighted distance, and give 1.37 eV to phonons, so the emission peaks at 1.36 eV. Of that relaxation, 0.43 eV is the correction for the cell's size, mostly for the ions' polarisation beyond it. The motion and its forces are only those within the cell. By the forces that set off that motion, the phonons' mean energy is 61 meV, and so the Huang–Rhys factor is 23. That makes the band 0.68 eV wide at half its height in the cold, and 0.75 eV at 300 K. The two states' parabolas cross 0.34 eV up, which is the classical barrier to capture without light. Any error in HSE06's gap passes into these energies. Stiff modes rule the phonons' mean energy, so the Huang–Rhys factor is a lower bound. The electron is taken from its band's edge, though by this method it first traps itself in this crystal, by 0.50 eV, which would lower the zero-phonon line by as much. In our tests in GaN, this method's emission peaks were 0.15 to 0.9 eV too low.", "No run was made at a negative charge, since the search stops where PBEsol shows no level of the defect's own for more electrons, so such a state isn't ruled out.", "O₂ is taken as no richer than at 1000 K and 1 bar, and all else is at 0 K. With the Fermi level less than 1.89 eV above the valence-band top its energy is below zero, so it would form until it had pushed the Fermi level back.", "The charge +1 is stable by only 0.06 eV, which is within this method's error, so it may not be stable at all. HSE06 often makes so wide a gap too narrow, by a few tenths of an eV or, in the widest, by over 2 eV, so levels may lie further from one edge or both than is given, and one just inside the true gap may be missed. The edges' error also passes into the formation energies of charged states, and of those with a shallow or localised carrier."]}, "run_times": {"this_property": ["Our DFT code, r²SCAN single point (16 atoms, 60 k-points): 8 s on 4 vCPUs (Intel Xeon 6975P-C).", "Our DFT code, HSE06 single point with band energies (16 atoms, 45 k-points, bands at 2 k-points): 59 s on 16 vCPUs (Intel Xeon).", "Our DFT code, r²SCAN single point with band energies (16 atoms, 126 k-points, bands at 4 k-points): 13 s on 4 vCPUs (Intel Xeon 6975P-C).", "Our DFT code, r²SCAN DFPT Γ-point phonons, permittivity and Born charges with their ground state (16 atoms, 60 k-points, further k-points of its own for the field's response): 26 s on 16 vCPUs (AMD EPYC).", "pydefect, finite-size charge corrections, 8 runs: 2 to 3 s each on 4 vCPUs, summing to 19 s.", "Its runs, timed or not, include those on the perfect crystal, and any on an element, but not those behind its hull of competing phases."]}}